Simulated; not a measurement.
{"formula": "LiReO4", "space_group": "P-1", "property": "surface energy and band edges", "of": {"face": "(0 1 0)", "terminations": ["half a plane of O, with LiO (out of Li2ReO2) at 0.16 Å, Re at 1.02 Å, O at 1.23 Å and O at 1.61 Å beneath it as cut", "O, with LiReO (out of Li2ReO2) at 1.32 Å, half a plane of O at 1.54 Å and LiO4 at 2.76 Å beneath it as cut"]}, "method": {"name": "r²SCAN on a slab, with HSE06 for the band edges that are marked so", "program": "dft", "known_error": "In our tests on ten faces, ionisation energies were on average 0.4 eV off in HSE06 and 0.8 in r²SCAN, and up to 1.1 and 1.7 too low (MgO), and seven faces' affinities 0.3 and 0.4 eV off on average, and up to 0.9 and 1.2; the surface energy is untested."}, "notes": ["The band edges are the crystal's own, and leave out the face's states in the gap, which either side may hold.", "The cut isn't flat, but goes round some atoms.", "The cut breaks 9.4 Li–O (2.02 to 2.26 Å) bonds per nm², for the two new faces together.", "The slab's two sides differ, so its energy and stress are their means, and any pair of numbers is in the order of the terminations.", "The slab is bare and stoichiometric. A learned potential (PET-OMat) chose its cut and starting positions, from which r²SCAN relaxed it, with its middle held. A reconstruction may have been missed.", "The values leave out spin–orbit coupling.", "The remaining notes are on the crystal's structure and ground state.", "The gap in r²SCAN is typically 20 to 30% too narrow, by our tests."], "values": {"mean_surface_energy_J_per_m2": 0.19, "ionisation_energy_eV": [8.48, 8.36], "electron_affinity_eV": [3.84, 3.72], "ionisation_energy_hse06_eV": [9.26, 9.15], "electron_affinity_hse06_eV": [3.53, 3.41], "filled_surface_states_above_valence_top_eV": 0.22, "mean_tensile_surface_stress_averaged_over_directions_N_per_m": 0.3, "outer_atoms_move_out_from_slab_middle_A": [{"O": 0.07}, {"O": -0.16}]}, "structure": {"cell": {"a": 6.907, "b": 8.411, "c": 9.675, "alpha": 96.77, "beta": 106.96, "gamma": 101.44}, "sites": [["Li", "2i", 0.0345, 0.1187, 0.2858], ["Li", "2i", 0.2547, 0.6986, 0.9104], ["Li", "2i", 0.4648, 0.3091, 0.509], ["Re", "2i", 0.0243, 0.2937, 0.6219], ["Re", "2i", 0.2973, 0.4046, 0.1598], ["Re", "2i", 0.4946, 0.0074, 0.2441], ["O", "2i", 0.0181, 0.1198, 0.7011], ["O", "2i", 0.0576, 0.279, 0.147], ["O", "2i", 0.1376, 0.2767, 0.4837], ["O", "2i", 0.1606, 0.4673, 0.7541], ["O", "2i", 0.2279, 0.6916, 0.4559], ["O", "2i", 0.2513, 0.5687, 0.0766], ["O", "2i", 0.2707, 0.8728, 0.7574], ["O", "2i", 0.344, 0.9103, 0.0691], ["O", "2i", 0.3582, 0.1296, 0.3173], ["O", "2i", 0.4296, 0.297, 0.0719], ["O", "2i", 0.4457, 0.478, 0.3431], ["O", "2i", 0.4544, 0.1394, 0.6504]], "relaxed_in": "r²SCAN", "starting_structure": "a measured one from the Crystallography Open Database", "slab": {"atoms": 108, "thickness_A": 24.3, "surface_cell": {"a": 6.91, "b": 9.67, "gamma": 73.0}}}, "ground_state": {"method": "r²SCAN", "program": "dft", "energy_above_hull_meV_per_atom": 0, "magnetic_order": "none"}, "run_times": {"this_property": ["The learned potential PET-OMat, first guess at the structure, which DFT may not use (36 atoms): 20 s on 4 vCPUs (AMD EPYC).", "The learned potential PET-OMat, screening and relaxations of candidate slabs, 4 runs: from 2.2 min (at most 128 atoms, 1 face) to 21 min (at most 128 atoms, 14 faces) on 16 vCPUs (AMD EPYC), summing to 33 min.", "r²SCAN relaxation in a fixed cell, 6 runs (6 k-points, cell with vacuum): from 26 s (72 atoms, 5 steps) to 67 s (108 atoms, 6 steps) on 16 vCPUs (AMD EPYC), summing to 4.2 min.", "r²SCAN single point, 13 runs: from 9 s (36 atoms, 24 k-points) to 58 s (108 atoms, 9 k-points, cell with vacuum) on 16 vCPUs (AMD EPYC), summing to 5.4 min.", "r²SCAN single point with band energies, 4 runs: from 6 s (36 atoms, 18 k-points, bands at 1 k-point) to 1.9 min (108 atoms, 9 k-points, bands at 17 k-points, cell with vacuum) on 16 vCPUs (AMD EPYC), summing to 4.5 min.", "r²SCAN single point with band energies (36 atoms, 12 k-points, bands at 1 k-point): 17 s on 4 vCPUs (AMD EPYC).", "HSE06 single point with band energies (36 atoms, 12 k-points, bands at 5 k-points): 30 s on 16 vCPUs (AMD EPYC).", "HSE06 single point, 3 runs (72 atoms, 4 k-points, cell with vacuum): 73 to 97 s each on 16 vCPUs (AMD EPYC), summing to 4.3 min.", "Together these used 14 vCPU-hours.", "These runs were for 3 cuts of its faces together."]}}